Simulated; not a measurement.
{"formula": "AgZn8Ga6", "space_group": "R-3", "property": "electric field gradients and quadrupole couplings", "method": {"name": "r²SCAN", "program": "dft", "known_error": "In our tests on 74 crystals, 83 quadrupole couplings of various elements lay typically 10% from the measured ones, and within 25% four times in five, though small ones can be far off."}, "notes": ["The gradients are for atoms at rest. Vzz is the tensor's principal value of largest size. A coupling is the size of eQVzz/h, for the isotope's tabulated quadrupole moment Q (Stone, IAEA, INDC(NDS)-0833, 2021). A site's number counts its element's sites in the structure's order."], "caution": "Some of these results are doubtful; see the notes after them.", "values": {"sites": {"Ag": {"Vzz_1e21_V_per_m2": -1.54, "asymmetry": 0.0}, "Zn1": {"Vzz_1e21_V_per_m2": -2.37, "asymmetry": 0.0, "isotope": "67Zn", "quadrupole_coupling_size_MHz": 7.0, "highest_NQR_line_MHz": 2.1}, "Zn2": {"Vzz_1e21_V_per_m2": -2.67, "asymmetry": 0.94, "isotope": "67Zn", "quadrupole_coupling_size_MHz": 7.89, "highest_NQR_line_MHz": 2.1}, "Ga": {"Vzz_1e21_V_per_m2": -4.69, "asymmetry": 0.57, "Vzz_axis": "at 21° to its shortest bond (to Zn)", "isotope": "69Ga", "quadrupole_coupling_size_MHz": 19.4, "highest_NQR_line_MHz": 10.2}}}, "structure": {"cell": {"a": 8.499, "c": 12.132}, "sites": [["Ag", "3a", 0, 0, 0], ["Zn", "6c", 0, 0, 0.2185], ["Zn", "18f", 0.0381, 0.4151, 0.571], ["Ga", "18f", 0.0329, 0.2072, 0.4082]], "relaxed_in": "r²SCAN", "starting_structure": "a calculated one from the Alexandria database"}, "ground_state": {"method": "r²SCAN", "program": "dft", "energy_above_hull_meV_per_atom": 134, "magnetic_order": "none"}, "notes_on_the_results": {"notes": ["By Löwdin's projections, Ga's p orbital along the axis of Vzz holds 0.92 electrons, and the two across it 0.79 each on average. These counts move charge from anions to cations, so they compare only between sites with like neighbours, and to about 0.03 electron. In our tests an imbalance of under 0.2 electron followed the gradient poorly.", "At Ag, Zn1 and Zn2, a coarser mesh of k-points may change the gradient by up to a quarter, or by 0.04 × 10²¹ V/m² where it is small.", "Where the asymmetry is near 1, Vzz's sign and axis say little.", "The remaining notes are on the crystal's structure and ground state.", "Started from a learned potential's guess instead, DFT relaxes the crystal into another form, with space group R-3 and 16.49 Å³ per atom, which is 32 meV per atom lower, and which the energy above the hull doesn't count."]}, "run_times": {"this_property": ["r²SCAN single point with electric field gradients, 2 runs (15 atoms): 13 s (400 k-points) and 18 s (864 k-points) on 16 vCPUs (AMD EPYC).", "r²SCAN single point (15 atoms, 400 k-points): 11 s on 16 vCPUs (AMD EPYC).", "Together these used 11 vCPU-minutes."]}}